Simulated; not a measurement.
{"formula": "KBaUO4", "space_group": "I4mm", "property": "refractive index and optical absorption", "method": {"name": "r²SCAN+U by independent particles, moved to HSE06's gap, without excitons, local fields, phonons or spin–orbit coupling", "program": "dft", "known_error": "We have no test on magnets, and in our tests on 54 other crystals with direct gaps over 1.2 eV, it missed the refractive index measured below the gap by 3% on average."}, "notes": ["In a magnet one shift for all transitions is crude, and those within an ion's own shell, which colour many such crystals, are missing. With uranium, spin–orbit coupling could lower the edge by anything from almost nothing to about 1.2 eV, and no value from this spectrum is corrected for that. If p, d or f levels of uranium form a band edge, spin–orbit coupling mixes them, which can brighten a weak or forbidden transition, though not one that parity forbids, and can shrink the spread between polarisations. r²SCAN+U misplaces the f levels of uranium, so the transitions from or to them are unreliable.", "Spin–orbit coupling, which is left out, splits a partly filled f shell, and may change the gap and this spectrum markedly.", "The onsets share the error of HSE06's gap. We have no test on such magnets, and in our tests on four magnetic dioxides of actinides HSE06 missed the measured gap by 0.3 eV on average.", "The remaining notes are on the crystal's structure and ground state.", "The ground state's moments on uranium are the spins alone, without the orbital moments that spin–orbit coupling brings. The real moments on uranium, and their order, may be quite different, or they may vanish.", "In our tests on UO₂, CeO₂ and CeF₃, the gap in r²SCAN+U was about 1 to 3 eV too narrow (against the measured gaps in Chen and Kaltsoyannis, J. Phys. Chem. C 126, 11426, 2022; Lukens et al., Chemical Science, 2023; and Itoh et al., Journal of Luminescence, 2009).", "With spin–orbit coupling a gap in r²SCAN+U is usually too narrow, so it needn't be nearer the real one than the gap without.", "r²SCAN+U can choose the wrong magnetic order, or give one to a crystal that really has none."], "caution": "Some of these results are doubtful; see the notes after them.", "structure": {"cell": {"a": 4.391, "c": 13.302}, "sites": [["K", "2a", 0, 0, 0], ["Ba", "2a", 0, 0, 0.2983], ["U", "2a", 0, 0, 0.645], ["O", "2a", 0, 0, 0.4913], ["O", "2a", 0, 0, 0.801], ["O", "4b", 0, 0.5, 0.1559]], "relaxed_in": "r²SCAN+U (U = 1 eV on uranium)", "starting_structure": "a calculated one from the Alexandria database"}, "values": {"refractive_index_at_long_wavelengths": 1.88, "electronic_permittivity": 3.55, "refractive_index_at_589_nm": 1.92, "refractive_index_at_589_nm_by_polarisation": {"across c": 1.89, "along c": 1.97}, "birefringence_at_long_wavelengths": 0.08, "birefringence_at_589_nm": 0.083, "abbe_number": 36, "onset_of_direct_absorption_at_1_per_μm_eV": 5.23, "onset_above_band_gap_eV": 1.56, "onset_of_direct_absorption_at_10_per_μm_eV": 5.61, "direct_absorption_at_589_nm_per_μm": 0, "efficiency_of_an_ideal_solar_cell_0.5_μm_thick_by_direct_absorption_percent": 0.1}, "ground_state": {"method": "r²SCAN+U", "program": "dft", "energy_above_hull_meV_per_atom": 0, "magnetic_order": "antiferromagnetic"}, "notes_on_the_results": {"notes": ["Every transition is moved up by 1.30 eV, which makes the least direct gap 3.70 eV, as in HSE06. The band gap in HSE06 is 3.67 eV, and without phonons nothing is absorbed between the two.", "The transition across r²SCAN+U's least direct gap is forbidden or nearly so: its Kane energy 2|p|²/m is under 0.01 eV. The first transition at that point whose mean Kane energy is 1 eV or more lies 2.05 eV higher.", "Direct absorption that is under 1 per μm, but can still matter in a thick piece, begins at the least direct gap of 3.70 eV.", "Some polarisation reaches 1 per μm at 4.28 eV, but from 4.33 to 5.21 eV none does, and only at 5.26 eV do they all. By axis, it is first reached at 5.26 eV across c and 4.28 eV along c. In between, the strongest absorption falls back to 0.08 per μm, at 4.70 eV.", "Up to 11 eV, the mean ε₂, smoothed by 0.1 eV, has peaks of 2.9 at 6.1 eV, 3.3 at 7.1 eV, 5.8 at 8.1 eV and 3.5 at 10.2 eV.", "A weaker band lies below the main absorption, and the onset at 1 per μm may be either's."]}, "run_times": {"this_property": ["HSE06 single point with band energies, 2 runs (14 atoms, 36 k-points, bands at 3 k-points, spin-polarised): 2.5 to 4.1 min each on 16 vCPUs (Intel Xeon).", "PBEsol+U single point, 2 runs (14 atoms, 3×3×3 k-mesh, spin-polarised): 19 to 20 s each on 4 vCPUs (Intel Xeon).", "PBEsol+U search for the lowest filling of the orbitals (14 atoms, 3×3×3 k-mesh, spin-polarised, light settings): 21 s on 4 vCPUs (Intel Xeon).", "r²SCAN+U single point with independent-particle optics, 2 runs (14 atoms, 144 k-points, spin-polarised): 42 s (1 k-point for the optics, 57 empty bands) and 12 min (85 empty bands, k·p interpolation between the k-points) on 16 vCPUs (Intel Xeon).", "Together these used 5.1 vCPU-hours."]}}